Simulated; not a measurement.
{"formula": "Sc2IrPt", "space_group": "Fm-3m", "property": "plasma frequency and Fermi velocity", "method": {"name": "r²SCAN", "program": "The DFT code and BoltzTraP2 26.3.1", "known_error": "In our tests on 28 metals, its plasma frequencies missed the measured ones by 13% in the median and were mostly too high, most of all in the magnets Fe and FeSn, at 1.7 and 2.6 times the measured."}, "notes": ["BoltzTraP2 interpolated the bands from 256 irreducible k-points. The sums over the Fermi surface are at 300 K, without spin–orbit coupling. The plasma frequency is Drude's, unscreened. All electrons are taken to have one mean free path λ, which isn't calculated. Correlations that make electrons heavier are left out."], "caution": "The crystal's structure or ground state is in some doubt; see the notes after the results.", "values": {"plasma_frequency_eV": 6.59, "rms_fermi_velocity_1e5_m_per_s": 7.49, "resistivity_times_mean_free_path_1e-16_ohm_m2": 8.94}, "structure": {"cell": {"a": 6.499}, "sites": [["Sc", "8c", 0.25, 0.25, 0.25], ["Ir", "4a", 0, 0, 0], ["Pt", "4b", 0.5, 0.5, 0.5]], "relaxed_in": "r²SCAN", "starting_structure": "a calculated one from the Alexandria database"}, "ground_state": {"method": "r²SCAN", "program": "dft", "energy_above_hull_meV_per_atom": 35, "magnetic_order": "none"}, "notes_on_the_results": {"notes": ["On their own k-mesh, these sums have 0.51 states per eV and atom at the Fermi level.", "The remaining notes are on the crystal's structure and ground state.", "Another structure of this formula, one from Alexandria in space group P4/mmm, lies 21 meV per atom below the crystal."]}, "run_times": {"this_property": ["r²SCAN single point with band energies, 5 runs (4 atoms, 9×9×9 k-mesh): from 11 s (bands at 45 k-points) to 16 s (bands at 320 k-points) on 4 vCPUs (Intel Xeon), summing to 64 s.", "BoltzTraP2, band interpolation and Boltzmann transport, 3 runs (4 atoms, 5 bands): from 8 s (104 irreducible k-points) to 10 s (45 irreducible k-points) on 4 vCPUs (AMD EPYC), summing to 27 s.", "Together these used 6.1 vCPU-minutes."]}}